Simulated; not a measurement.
{"formula": "InAlSe2", "space_group": "P-1", "property": "relaxed structure and formation energy", "method": {"name": "r²SCAN+rVV10", "program": "dft"}, "notes": ["The hull is built from a list of measured and predicted phases of these elements, in the same method. Most of those were relaxed by a learned potential and then loosely by DFT, which in a few left the potential's cell as it was.", "A label such as Se1 counts that element's sites, in the structure's order.", "The formation energy is relative to fcc In, fcc Al and trigonal Se."], "caution": "Some of these results are doubtful; see the notes after them.", "values": {"formation_energy_eV_per_atom": -0.772, "energy_above_hull_meV_per_atom": 62, "cohesive_energy_eV_per_atom": 3.72, "band_gap_eV": 0.83, "gap_is_direct": false, "least_direct_gap_eV": 1.33, "density_g_per_cm3": 4.65, "volume_Å3_per_atom": 26.74, "magnetic_order": "none", "dimensions_of_bonding": 3, "is_polar": false, "nearest_neighbours_Å": {"Al–Se": 2.39, "In–Se": 3.03}, "neighbours": {"In": "5 Se at 3.03 to 3.54 Å and 2 In at 3.42 and 3.47 Å [1 more Se at 3.66 Å]", "Al": "4 Se (2 at 2.39, 1 at 2.40 and 1 at 2.43 Å) [AlSe₄ tetrahedron, angles 99 to 118°]", "Se1": "2 Al at 2.39 Å (79° apart) and 3 In (1 at 3.15, 1 at 3.34 and 1 at 3.54 Å)", "Se2": "2 Al at 2.40 and 2.43 Å (81° apart) and 2 In at 3.03 and 3.09 Å"}, "shortest_distances_of_other_pairs_Å": {"Al–Al": 3.03, "In–Al": 3.78}, "lowest_mixture_of_other_formulas": [{"formula": "Al2Se3", "space_group": "Pnma", "share_of_atoms": 0.625, "formation_energy_eV_per_atom": -0.996, "structure_is_by_analogy": true}, {"formula": "InSe", "space_group": "R3m", "share_of_atoms": 0.25, "formation_energy_eV_per_atom": -0.654, "structure_is_from": "the Materials Project"}, {"formula": "In", "share_of_atoms": 0.125}], "energy_above_that_mixture_meV_per_atom": 14}, "structure": {"cell": {"a": 6.158, "b": 6.362, "c": 6.974, "alpha": 104.51, "beta": 102.56, "gamma": 118.32}, "sites": [["In", "2i", 0.2139, 0.1929, 0.4006], ["Al", "2i", 0.2534, 0.5153, 0.0002], ["Se", "2i", 0.1461, 0.6483, 0.2987], ["Se", "2i", 0.3254, 0.1712, 0.9962]], "relaxed_in": "r²SCAN+rVV10", "before_relaxation": {"source": "a calculated one from the Alexandria database", "space_group": "P1", "cell": {"a": 6.075, "b": 7.144, "c": 7.211, "alpha": 84.34, "beta": 70.33, "gamma": 73.55}, "sites": [["In", "1a", 0, 0, 0], ["In", "1a", 0.1591, 0.6153, 0.3272], ["Al", "1a", 0.1307, 0.48, 0.8568], ["Al", "1a", 0.6311, 0.4908, 0.848], ["Se", "1a", 0.0255, 0.3101, 0.637], ["Se", "1a", 0.3669, 0.7039, 0.6832], ["Se", "1a", 0.3878, 0.2738, 0.0317], ["Se", "1a", 0.7374, 0.6529, 0.0709]]}}, "notes_on_the_results": {"notes": ["DFT reaches this structure both by itself and after a learned potential has taken the relaxation's first steps. No distortion of lower symmetry was looked for, except any that an order of spins or orbitals brings, so the crystal may be unstable against one.", "The crystal's relaxation began in space group P1 with 8 atoms in the primitive cell, and ended within 0.03 Å of the higher symmetry of space group P-1.", "Through its 5 Se, In shares edges with 3 In and 2 Al, and corners with 2 In (In–Se–In 157°) and 6 Al. Through its 4 Se, Al shares edges with 2 In and 2 Al, and corners with 6 In.", "The crystal lies 62 meV per atom above another structure of this formula, one from OQMD in space group I4/mcm. That structure has a formation energy of −0.835 eV per atom and 25.1 Å³ per atom, and is listed with 8 atoms in its primitive cell. On its own mesh of k-points, that structure's gap is zero in r²SCAN+rVV10.", "The Al₂Se₃ in the mixture lies 5 meV per atom below a measured form, which is in space group Cc (COD 2310488).", "No moments survive from a start with parallel spins.", "The band gap is indirect, from the zone-boundary point k = (0.5, −0.5, 0) to the zone-boundary point k = (0.5, −0.5, 0.5). The least direct gap lies at a point near k = (0.49, −0.51, 0.4). Here k is in the reciprocal axes of the conventional cell.", "At its size, the gap in r²SCAN+rVV10 is typically 20 to 40% too narrow, by our tests, and can be under half the real one."], "on_the_method": {"known_error": "On compounds with a large volume per atom in our tests, it missed measured formation enthalpies by 0.06 eV per atom and volumes by 1.7% on average. Its competing phases and elements may have used any of our builds. Put on one zero, their energies agreed within 0.13 meV per atom in nine of ten, but about one magnetic run in fifty ended in another state."}}, "run_times": {"relaxation_and_ground_state": ["The learned potential PET-MAD, first guess at the structure, which DFT may not use (8 atoms): 15 s on 4 vCPUs (AMD EPYC).", "r²SCAN+rVV10 single point, 2 runs (8 atoms, 36 k-points, spin-polarised): 34 to 37 s each on 4 vCPUs (Intel Xeon).", "r²SCAN+rVV10 relaxation, 7 runs (8 atoms): from 18 s (36 k-points, 7 steps) to 44 s (6×6×6 k-mesh, 7 steps) on 16 vCPUs (Intel Xeon), summing to 3.2 min.", "r²SCAN+rVV10 single point with band energies, 4 runs (8 atoms, 5×5×5 k-mesh): from 14 s (bands at 30 k-points) to 34 s (bands at 373 k-points) on 16 vCPUs (Intel Xeon), summing to 80 s.", "Together these used 78 vCPU-minutes."]}}